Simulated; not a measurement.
{"formula": "Y3SbSe2", "space_group": "P-3m1", "property": "optical response and colour of a metal", "method": {"name": "r²SCAN+rVV10", "program": "dft", "known_error": "In our tests on 21 metals, its reflectance near 633 nm missed the measured one by 4 percentage points in the median, but by 19 to 28 in copper, TiN and AuAl₂, and in an earlier test by 38 in VN."}, "notes": ["The spectrum is that of independent particles, without local fields or spin–orbit coupling. The free electrons' damping isn't calculated, but taken as 0.1 eV. The transitions between bands are smeared by 0.1 eV, and their lifetimes, which would smooth peaks and dips, are left out.", "A reflectance is a flat surface's at normal incidence, and the colour is that of its mirror reflection in daylight. They and ε are means over polarisations. The film is free-standing and has that mean ε, and the sunlight is AM1.5G. The sphere is far smaller than the wavelength, and a value for a range is a mean over photon energy. The dip is the lowest clear local minimum from 390 to 750 nm, and its place is only rough.", "The lowest plasmon is taken as the first energy at which ε₁ rises through zero with an ε₂ under 2, or under 5 if that zero is sharp. The strongest peak of energy loss can lie far higher."], "structure": {"cell": {"a": 4.176, "c": 10.143}, "sites": [["Y", "1a", 0, 0, 0], ["Y", "2d", "1/3", "2/3", 0.3203], ["Sb", "1b", 0, 0, 0.5], ["Se", "2d", "1/3", "2/3", 0.8411]], "relaxed_in": "r²SCAN+rVV10", "starting_structure": "a calculated one from the Open Quantum Materials Database"}, "values": {"unscreened_plasma_energy_of_free_electrons_eV": 4.24, "least_unscreened_plasma_energy_over_polarisations_eV": 3.73, "polarisation_of_plasmon_and_onset": "across c", "lowest_plasmon_eV": 1.72, "interband_onset_eV": null, "width_of_clear_window_above_plasmon_eV": 0.0, "reflectance_percent": {"450 nm": 25, "550 nm": 25, "633 nm": 25, "650 nm": 25}, "permittivity_at_633_nm": {"ε1": 2.1, "ε2": 5.0}, "dip_in_reflectance": {"wavelength_nm": 690, "reflectance_percent": 24}, "interband_ε2": {"0.5 eV": 52, "0.75 eV": 15, "1 eV": 6.5, "1.25 eV": 4.3, "1.5 eV": 3.6, "2 eV": 4.9, "3 eV": 5.7, "5 eV": 6.5}, "colour_CIELAB": {"L*": 57, "a*": -1, "b*": 0, "C*": 1}, "sunlight_absorbed_by_an_opaque_piece_percent": 51, "daylight_through_a_10_nm_film_percent": 59, "width_of_hyperbolic_range_eV": 0.0, "absorption_of_a_small_sphere_in_water_um2_per_um3": {"400 to 700 nm": 19, "700 to 1350 nm": 20}, "mean_interband_ε2_from_800_to_2500_nm": 13}, "ground_state": {"method": "r²SCAN+rVV10", "program": "dft", "energy_above_hull_meV_per_atom": 11, "magnetic_order": "none"}, "notes_on_the_results": {"notes": ["The free electrons' plasma energy is 4.24 eV (4.5 across c and 3.7 along c). The plasmon is given for light polarised across c, where the crystal conducts best. With the transitions between bands, the lowest plasmon lies at 1.72 eV, where that polarisation's ε₁ rises through zero and ε₂, with the free electrons' part, is 3.0. With such a loss a zero counts only if its width is under a fifth of its energy, and this one's width is 0.29 eV, which depends on the assumed damping. By axis, the lowest plasmons are: 1.72 eV across c and none under 8 eV (a zero at 1.88 eV is too damped) along c.", "Up to 8 eV, the mean ε₂ of the transitions between bands has a local peak of 7.9 at 5.8 eV. For light polarised across c, the ε₂ of the transitions between bands is already over 1 at 0.3 eV, the lowest energy that is looked at, so no onset is given. It is over 1 at the plasmon, so no clear window, in which it would stay under 1, opens there.", "At 633 nm, depending on the polarisation, it reflects 26% across c and 22% along c, a contrast of 4 points.", "Between 0.5 and 5 eV, a small sphere of it in water absorbs with its most prominent peak at 1.58 eV, where its cross-section for each volume is 43 μm² per μm³ and ε is −2.6 + 3.3i for the polarisation that absorbs most. The sphere's plasmon needs ε₁ near −3.5 and a small ε₂.", "From 6.81 eV to 7.00 eV, ε₁ is negative for one polarisation and positive for another, and that is the widest of several such stretches. But to count as hyperbolic it has to be larger in size than ε₂ in both, and no such range is 0.05 eV wide. Within that stretch it comes nearest at 6.96 eV, where ε is −0.46 + 7.3i across c and 0.48 + 8.0i along c."]}, "run_times": {"this_property": ["r²SCAN+rVV10 single point with independent-particle optics (6 atoms, 540 k-points, 99 bands, k·p interpolation between the k-points): 56 s on 4 vCPUs (AMD EPYC)."]}}